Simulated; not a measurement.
{"formula": "La8CuIn2", "space_group": "C2/m", "property": "plasma frequency and Fermi velocity", "method": {"name": "r²SCAN", "program": "The DFT code and BoltzTraP2 26.3.1", "known_error": "In our tests on 28 metals, its plasma frequencies missed the measured ones by 13% in the median and were mostly too high, most of all in the magnets Fe and FeSn, at 1.7 and 2.6 times the measured."}, "notes": ["BoltzTraP2 interpolated the bands from 1332 irreducible k-points. The sums over the Fermi surface are at 300 K, without spin–orbit coupling. The plasma frequency is Drude's, unscreened. All electrons are taken to have one mean free path λ, which isn't calculated. Correlations that make electrons heavier are left out."], "structure": {"cell": {"a": 19.202, "b": 5.518, "c": 6.93, "beta": 107.46}, "sites": [["La", "4i", 0.0911, 0, 0.4282], ["La", "4i", 0.153, 0, 0.9476], ["La", "4i", 0.2886, 0, 0.7503], ["La", "4i", 0.4931, 0, 0.2187], ["Cu", "2a", 0, 0, 0], ["In", "4i", 0.3247, 0, 0.3025]], "relaxed_in": "r²SCAN", "starting_structure": "a calculated one from the Alexandria database"}, "values": {"plasma_frequency_eV": 2.03, "rms_fermi_velocity_1e5_m_per_s": 2.56, "resistivity_times_mean_free_path_1e-16_ohm_m2": 32.5, "lowest_plasma_frequency_eV": 1.76, "highest_plasma_frequency_eV": 2.33, "resistivity_times_mean_free_path_along_best_axis_1e-16_ohm_m2": 26.5, "resistivity_times_mean_free_path_along_worst_axis_1e-16_ohm_m2": 39.9}, "ground_state": {"method": "r²SCAN", "program": "dft", "energy_above_hull_meV_per_atom": 20, "magnetic_order": "none"}, "notes_on_the_results": {"notes": ["The plasma frequency is 2.33 eV at 18° from c, 1.94 at 18° from the normal to the bc plane and 1.76 along b, with a root mean square of 2.03. On their own k-mesh, these sums have 0.76 states per eV and atom at the Fermi level.", "The resistivity times λ is 26.5 × 10⁻¹⁶ Ω m² at 18° from c, 34.0 at 18° from the normal to the bc plane and 39.9 along b, with a harmonic mean of 32.5."]}, "run_times": {"this_property": ["r²SCAN single point with band energies, 7 runs (11 atoms, 144 k-points): from 17 s (bands at 70 k-points) to 1.7 min (bands at 1,332 k-points) on 16 vCPUs (AMD EPYC), summing to 5.6 min.", "BoltzTraP2, band interpolation and Boltzmann transport, 4 runs (11 atoms): from 2 s (8 bands, 70 irreducible k-points) to 6 s (9 bands, 1,332 irreducible k-points) on 4 vCPUs (AMD EPYC), summing to 14 s.", "Together these used 91 vCPU-minutes."]}}